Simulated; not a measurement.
{"formula": "YScW4", "space_group": "F-43m", "property": "optical response and colour of a metal", "method": {"name": "r²SCAN", "program": "dft", "known_error": "In our tests on 21 metals, its reflectance near 633 nm missed the measured one by 4 percentage points in the median, but by 19 to 28 in copper, TiN and AuAl₂, and in an earlier test by 38 in VN."}, "notes": ["The spectrum is that of independent particles, without local fields or spin–orbit coupling. The free electrons' damping isn't calculated, but taken as 0.1 eV. The transitions between bands are smeared by 0.1 eV, and their lifetimes, which would smooth peaks and dips, are left out.", "A reflectance is a flat surface's at normal incidence, and the colour is that of its mirror reflection in daylight. They and ε are means over polarisations. The film is free-standing and has that mean ε, and the sunlight is AM1.5G. The sphere is far smaller than the wavelength, and a value for a range is a mean over photon energy.", "The lowest plasmon is taken as the first energy at which ε₁ rises through zero with an ε₂ under 2, or under 5 if that zero is sharp. The strongest peak of energy loss can lie far higher. Over 8 eV ε₁ often grazes zero, so the plasmon can be many eV wide, and another zero could have counted. Its energy hasn't been tested against measurement."], "values": {"unscreened_plasma_energy_of_free_electrons_eV": 5.16, "lowest_plasmon_eV": 19.1, "interband_onset_eV": null, "reflectance_percent": {"450 nm": 60, "550 nm": 63, "633 nm": 57, "650 nm": 56}, "permittivity_at_633_nm": {"ε1": 6.7, "ε2": 30}, "interband_ε2": {"0.5 eV": 103, "0.75 eV": 54, "1 eV": 32, "1.25 eV": 22, "1.5 eV": 19, "2 eV": 31, "3 eV": 14, "5 eV": 9.0}, "colour_CIELAB": {"L*": 83, "a*": -4, "b*": 1, "C*": 4}, "sunlight_absorbed_by_an_opaque_piece_percent": 36, "daylight_through_a_10_nm_film_percent": 13, "absorption_of_a_small_sphere_in_water_um2_per_um3": {"400 to 700 nm": 12, "700 to 1350 nm": 5.4}, "mean_interband_ε2_from_800_to_2500_nm": 41}, "structure": {"cell": {"a": 7.719}, "sites": [["Y", "4a", 0, 0, 0], ["Sc", "4c", 0.25, 0.25, 0.25], ["W", "16e", 0.6251, 0.6251, 0.6251]], "relaxed_in": "r²SCAN", "starting_structure": "a calculated one from the Alexandria database"}, "ground_state": {"method": "r²SCAN", "program": "dft", "energy_above_hull_meV_per_atom": 161, "magnetic_order": "none"}, "notes_on_the_results": {"notes": ["The mean ε₁ first rises through zero at 1.48 eV, but with an ε₂ of 20 that is too damped to count as a plasmon. The lowest zero that is sharp, or has little loss, is the plasmon at 19.10 eV.", "Up to 8 eV, the mean ε₂ of the transitions between bands has local peaks of 33 at 2.1 eV and 8.5 at 6.2 eV. It is already over 1 at 0.3 eV, the lowest energy that is looked at, so no onset is given. A clear window, in which it stays under 1 just above the plasmon, is looked for only where the plasmon lies under 5 eV.", "Between 0.5 and 5 eV, a small sphere of it in water absorbs with its most prominent peak at 1.44 eV, where its cross-section for each volume is 8.1 μm² per μm³ and ε is −2.1 + 19i. By 5 eV that cross-section has risen further, to 59. The sphere's plasmon needs ε₁ near −3.5 and a small ε₂."]}, "run_times": {"this_property": ["r²SCAN single point with independent-particle optics (6 atoms, 8×8×8 k-mesh, 106 bands, k·p interpolation between the k-points): 52 s on 4 vCPUs (Intel Xeon)."]}}